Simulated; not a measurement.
{"film": "amorphous In–Ga–Zn oxide (In:Ga:Zn = 1:4:1)", "defect": "one added H", "method": "Plane-wave PAW DFT in VASP 6.6.1, with the potentials In_d, Ga_d_GW, Zn, O and H, at 450 eV, in a periodic amorphous cell of about 72 metal atoms, made self-consistent at the one k-point (¼, ¼, ¼). Each run begins with a rough one in PBEsol, which in a charged cell gives a BRMIX warning, as it starts from neutral atoms. Every run is a single point at a structure that r²SCAN relaxed in our DFT code, in a cell that a learned potential had quenched. A defect's structure is a minimum from a search about one site. It needn't be the lowest there, nor its charge the stable one. The cell has one defect for about 100 O, and a uniform background cancels any charge. Its O are matched to the perfect film's by the least movement, which also names any vacant site, and a distance from the defect is from the nearest of that site and its H. r²SCAN and LAK are meta-GGAs, and HSE06 is a screened hybrid. A shift is a core electron's binding energy, as XPS sees it, less its element's mean in the perfect cell. An initial-state shift has no hole, and is that of the depth of r²SCAN's 1s level, for the metals too. A shift with the hole comes from the cost in total energy of taking an electron from one atom's O 1s, In 3d, Ga 2p or Zn 2p shell and out of the cell, while the valence electrons relax, without spin, and the atoms and the other core electrons are held. That cost less the 1s level's depth is set against its mean over eight O, or two atoms of that metal, drawn at random from the perfect cell, and the difference is added to the initial-state shift. A defect's cell is aligned with the perfect one on the levels of the half of the atoms that lie furthest from the defect. The atoms described are any hydroxyl's O, the nearest metal to any H on metal and, where electrons are trapped, the nearby metal or pair of metals whose spheres gain most s electrons in r²SCAN. Beside an H, those must also match the metals that hold the electrons in our DFT code. If that leaves no O or no metal, the most changed one is added, which is that within 4 Å whose 1s level the defect moves most, up or down. In, Ga and Zn count as bonded to O within 2.65, 2.35 and 2.5 Å, and to H within 2.45, 2.2 and 2.25, and H to O within 1.3. Sites with no such form, which can be most of them, give no value. Two sites that lead to one form count once, and a quantity is over those that have it in all its methods.", "film's_making": "The film is modelled by 8 cubic, periodic and stoichiometric cells of 174 atoms, with no surface and no hydrogen of their own. A learned potential cooled each from a melt, at 10 K/ps from 1,900 to 700 K, at no pressure. r²SCAN relaxed the cells to zero pressure, though a cube keeps a shear stress of about 1 GPa, and aged them: it put a vacancy (neutral, and +2) or a proton at each O, or a hydride beside each metal atom, relaxed, undid that and relaxed again, and kept any form that was over 0.04 eV lower with no O–O or metal–metal bond. A wider search can still find lower ones. A sputtered or ALD film isn't made so, and its structure may differ.", "known_errors": "An initial-state shift can have the wrong sign beside a defect: in our first 450 or so defects, r²SCAN's hole added 0.4 to 1.0 eV at a hydroxyl, and took 0.3 to 1.0 eV from a metal with trapped electrons, 0.2 ± 0.1 from a hydride's metal and 0.1 ± 0.2 from an O beside a vacancy. Beside a charged defect that was alone, with no free carriers, the shifts would be roughly 0.2 eV higher for each positive charge and lower for each negative one, which can be 100% of them, and that isn't added. The few drawn atoms leave the zero of the shifts with a hole unsure by about 0.04 eV, or 8% of a shift of 0.5 eV. In five defects' cells, a cutoff of 600 eV or four k-points moved r²SCAN's shifts by at most 0.01 eV, or 2% of their mean size. Between gases, such shifts were within about 5% of those of PySCF with all electrons, though each metal had only two or three gases. No larger cell was tried, and no second code has repeated a film.", "lab_check": "Against hydroxyls' measured O 1s shifts in eight crystalline hydroxides and oxyhydroxides, r²SCAN's were 14% (0.16 eV) off on average, mostly too small, which passes our bar of 25%. LAK's and HSE06's were 12% off. In amorphous InGaZnO₄, ZnGa₂O₄ and ZnAl₂O₄, seven separations of O 1s from a metal's line, less the same in that metal's own oxide, were 92% (0.23 eV) off in r²SCAN, which misses that bar, though the sources themselves scatter by 0.1 to 0.3 eV. The shifts of metal–metal bonds in GaSe and InSe had the right sign and were 33% too small, but are too few for a test. No shift at a vacancy or a hydride was checked.", "summary_of": "XPS shifts", "density_g/cm³": 5.53, "cells": 8, "the Ga 2p shift of a metal with a share of the trapped electrons at charge −1 (with two electrons trapped on metals), with the hole, in eV": {"values": 17, "how_many_of_those_are_of_a_form_that": {"leaves a lasting rearrangement of the film": 11, "is of a sort that in HSE06 is almost never as stable as charge +1, except in Ga-rich films with no In": 17, "is shallow in r²SCAN, and may ionise in a larger cell": 2, "lies over another that a wider search found at its site": 4}, "mean": {"r²SCAN": -0.53, "LAK": -0.56, "HSE06": -0.57}, "standard_deviation": {"r²SCAN": 0.32, "LAK": 0.33, "HSE06": 0.35}, "least": {"r²SCAN": -1.13, "LAK": -1.18, "HSE06": -1.24}, "most": {"r²SCAN": 0.06, "LAK": 0.04, "HSE06": 0.08}}, "the Ga 2p shift of the most changed metal within 4 Å at charge +1, with the hole, in eV": {"values": 24, "how_many_of_those_are_of_a_form_that": {"leaves a lasting rearrangement of the film": 3, "lies over another that a wider search found at its site": 2}, "mean": {"r²SCAN": 0.27, "LAK": 0.28, "HSE06": 0.28}, "standard_deviation": {"r²SCAN": 0.23, "LAK": 0.23, "HSE06": 0.24}, "least": {"r²SCAN": -0.27, "LAK": -0.26, "HSE06": -0.27}, "most": {"r²SCAN": 0.63, "LAK": 0.67, "HSE06": 0.65}, "mean_by_the_atom's_neighbours,_or_for_a_hydroxyl's_H_by_its_O's": {"4 O (15 values)": {"r²SCAN": 0.32, "LAK": 0.32, "HSE06": 0.34}, "5 O (9 values)": {"r²SCAN": 0.18, "LAK": 0.21, "HSE06": 0.18}}}, "the Ga 2p shift of the nearest metal to an H on metal at charge −1, with the hole, in eV": {"values": 21, "how_many_of_those_are_of_a_form_that": {"leaves a lasting rearrangement of the film": 7, "is of a sort that usually isn't the lowest at this charge": 21}, "mean": {"r²SCAN": -0.35, "LAK": -0.34, "HSE06": -0.37}, "standard_deviation": {"r²SCAN": 0.26, "LAK": 0.27, "HSE06": 0.27}, "least": {"r²SCAN": -0.91, "LAK": -0.95, "HSE06": -0.93}, "most": {"r²SCAN": 0.17, "LAK": 0.19, "HSE06": 0.14}, "mean_by_the_atom's_neighbours,_or_for_a_hydroxyl's_H_by_its_O's": {"3 O and 1 H (7 values)": {"r²SCAN": -0.24, "LAK": -0.26, "HSE06": -0.27}, "4 O and 1 H (10 values)": {"r²SCAN": -0.38, "LAK": -0.36, "HSE06": -0.4}, "5 O and 1 H (4 values)": {"r²SCAN": -0.44, "LAK": -0.4, "HSE06": -0.47}}}, "the In 3d shift of a metal with a share of the trapped electrons at charge −1 (with two electrons trapped on metals), with the hole, in eV": {"values": 33, "how_many_of_those_are_of_a_form_that": {"leaves a lasting rearrangement of the film": 17, "is of a sort that in HSE06 is almost never as stable as charge +1, except in Ga-rich films with no In": 33, "is shallow in r²SCAN, and may ionise in a larger cell": 4, "lies over another that a wider search found at its site": 3, "relaxes to another structure in HSE06": 1}, "mean": {"r²SCAN": -0.51, "LAK": -0.5, "HSE06": -0.57}, "standard_deviation": {"r²SCAN": 0.26, "LAK": 0.27, "HSE06": 0.29}, "least": {"r²SCAN": -0.88, "LAK": -0.89, "HSE06": -0.99}, "most": {"r²SCAN": -0.06, "LAK": -0.02, "HSE06": -0.08}, "mean_by_the_atom's_neighbours,_or_for_a_hydroxyl's_H_by_its_O's": {"3 O (9 values)": {"r²SCAN": -0.45, "LAK": -0.43, "HSE06": -0.48}, "4 O (16 values)": {"r²SCAN": -0.53, "LAK": -0.51, "HSE06": -0.6}, "5 O (8 values)": {"r²SCAN": -0.52, "LAK": -0.54, "HSE06": -0.6}}}, "the In 3d shift of the nearest metal to an H on metal at charge −1, with the hole, in eV": {"values": 6, "how_many_of_those_are_of_a_form_that": {"is of a sort that usually isn't the lowest at this charge": 6, "leaves a lasting rearrangement of the film": 3, "lies over another that a wider search found at its site": 1}, "mean": {"r²SCAN": -0.17, "LAK": -0.17, "HSE06": -0.19}, "standard_deviation": {"r²SCAN": 0.28, "LAK": 0.28, "HSE06": 0.3}, "least": {"r²SCAN": -0.51, "LAK": -0.52, "HSE06": -0.52}, "most": {"r²SCAN": 0.16, "LAK": 0.16, "HSE06": 0.17}, "mean_by_the_atom's_neighbours,_or_for_a_hydroxyl's_H_by_its_O's": {"4 O and 1 H (3 values)": {"r²SCAN": -0.21, "LAK": -0.21, "HSE06": -0.22}, "5 O and 1 H (3 values)": {"r²SCAN": -0.13, "LAK": -0.13, "HSE06": -0.15}}}, "the O 1s shift of a hydroxyl's O at charge +1, with the hole, in eV": {"values": 32, "how_many_of_those_are_of_a_form_that": {"leaves a lasting rearrangement of the film": 5, "lies over another that a wider search found at its site": 2}, "mean": {"r²SCAN": 1.4, "LAK": 1.52, "HSE06": 1.41}, "standard_deviation": {"r²SCAN": 0.36, "LAK": 0.37, "HSE06": 0.38}, "least": {"r²SCAN": 0.59, "LAK": 0.73, "HSE06": 0.57}, "most": {"r²SCAN": 2.15, "LAK": 2.28, "HSE06": 2.21}, "mean_by_the_atom's_neighbours,_or_for_a_hydroxyl's_H_by_its_O's": {"Ga2 (7 values)": {"r²SCAN": 1.48, "LAK": 1.61, "HSE06": 1.5}, "GaZn (6 values)": {"r²SCAN": 1.44, "LAK": 1.56, "HSE06": 1.45}, "InGa (6 values)": {"r²SCAN": 1.34, "LAK": 1.47, "HSE06": 1.36}, "InGa2 (3 values)": {"r²SCAN": 1.47, "LAK": 1.57, "HSE06": 1.49}, "InGaZn (4 values)": {"r²SCAN": 1.53, "LAK": 1.64, "HSE06": 1.55}}}, "the O 1s shift of a hydroxyl's O at charge −1 (with two electrons trapped on metals), with the hole, in eV": {"values": 34, "how_many_of_those_are_of_a_form_that": {"leaves a lasting rearrangement of the film": 18, "is of a sort that in HSE06 is almost never as stable as charge +1, except in Ga-rich films with no In": 34, "is shallow in r²SCAN, and may ionise in a larger cell": 6, "lies over another that a wider search found at its site": 5, "relaxes to another structure in HSE06": 1}, "mean": {"r²SCAN": 0.99, "LAK": 1.09, "HSE06": 0.98}, "standard_deviation": {"r²SCAN": 0.49, "LAK": 0.5, "HSE06": 0.51}, "least": {"r²SCAN": -0.26, "LAK": -0.23, "HSE06": -0.32}, "most": {"r²SCAN": 1.87, "LAK": 1.95, "HSE06": 1.91}, "mean_by_the_atom's_neighbours,_or_for_a_hydroxyl's_H_by_its_O's": {"Ga2 (7 values)": {"r²SCAN": 1.23, "LAK": 1.34, "HSE06": 1.23}, "InGa (7 values)": {"r²SCAN": 0.87, "LAK": 1.0, "HSE06": 0.87}, "InGa2 (4 values)": {"r²SCAN": 1.14, "LAK": 1.24, "HSE06": 1.13}, "InGaZn (4 values)": {"r²SCAN": 0.97, "LAK": 1.06, "HSE06": 0.97}}}, "the O 1s shift of the most changed O within 4 Å at charge −1, with the hole, in eV": {"values": 32, "how_many_of_those_are_of_a_form_that": {"is of a sort that usually isn't the lowest at this charge": 32, "leaves a lasting rearrangement of the film": 11, "lies over another that a wider search found at its site": 1}, "mean": {"r²SCAN": -0.41, "LAK": -0.43, "HSE06": -0.43}, "standard_deviation": {"r²SCAN": 0.39, "LAK": 0.4, "HSE06": 0.41}, "least": {"r²SCAN": -1.1, "LAK": -1.13, "HSE06": -1.14}, "most": {"r²SCAN": 0.44, "LAK": 0.44, "HSE06": 0.44}, "mean_by_the_atom's_neighbours,_or_for_a_hydroxyl's_H_by_its_O's": {"Ga2Zn (6 values)": {"r²SCAN": -0.54, "LAK": -0.57, "HSE06": -0.57}, "Ga3 (4 values)": {"r²SCAN": -0.04, "LAK": -0.05, "HSE06": -0.04}, "In2Ga (3 values)": {"r²SCAN": -0.48, "LAK": -0.47, "HSE06": -0.48}, "InGa2 (4 values)": {"r²SCAN": -0.52, "LAK": -0.53, "HSE06": -0.53}, "InGa2Zn (4 values)": {"r²SCAN": -0.22, "LAK": -0.24, "HSE06": -0.22}}}, "the Zn 2p shift of a metal with a share of the trapped electrons at charge −1 (with two electrons trapped on metals), with the hole, in eV": {"values": 6, "how_many_of_those_are_of_a_form_that": {"is shallow in r²SCAN, and may ionise in a larger cell": 2, "lies over another that a wider search found at its site": 2, "is of a sort that in HSE06 is almost never as stable as charge +1, except in Ga-rich films with no In": 6, "leaves a lasting rearrangement of the film": 3}, "mean": {"r²SCAN": -0.25, "LAK": -0.31, "HSE06": -0.33}, "standard_deviation": {"r²SCAN": 0.2, "LAK": 0.23, "HSE06": 0.22}, "least": {"r²SCAN": -0.46, "LAK": -0.54, "HSE06": -0.57}, "most": {"r²SCAN": 0.08, "LAK": 0.04, "HSE06": 0.02}}, "the Zn 2p shift of the most changed metal within 4 Å at charge +1, with the hole, in eV": {"values": 5, "how_many_of_those_are_of_a_form_that": {"leaves a lasting rearrangement of the film": 2}, "mean": {"r²SCAN": 0.38, "LAK": 0.39, "HSE06": 0.4}, "standard_deviation": {"r²SCAN": 0.49, "LAK": 0.52, "HSE06": 0.5}, "least": {"r²SCAN": -0.27, "LAK": -0.3, "HSE06": -0.27}, "most": {"r²SCAN": 0.96, "LAK": 1.01, "HSE06": 0.99}}, "the Zn 2p shift of the nearest metal to an H on metal at charge −1, with the hole, in eV": {"values": 5, "how_many_of_those_are_of_a_form_that": {"is of a sort that usually isn't the lowest at this charge": 5, "leaves a lasting rearrangement of the film": 1}, "mean": {"r²SCAN": 0.03, "LAK": 0.0, "HSE06": 0.0}, "standard_deviation": {"r²SCAN": 0.32, "LAK": 0.34, "HSE06": 0.32}, "least": {"r²SCAN": -0.31, "LAK": -0.33, "HSE06": -0.35}, "most": {"r²SCAN": 0.55, "LAK": 0.57, "HSE06": 0.53}}, "the change from the perfect film in the mean initial-state shift of the O other than a hydroxyl's within 4 Å of the defect at charge +1, in eV": {"values": 32, "how_many_of_those_are_of_a_form_that": {"leaves a lasting rearrangement of the film": 5, "lies over another that a wider search found at its site": 2}, "mean": {"r²SCAN": 0.14}, "standard_deviation": {"r²SCAN": 0.06}, "least": {"r²SCAN": 0.01}, "most": {"r²SCAN": 0.22}}, "the change from the perfect film in the mean initial-state shift of the O other than a hydroxyl's within 4 Å of the defect at charge −1 (with two electrons trapped on metals), in eV": {"values": 34, "how_many_of_those_are_of_a_form_that": {"leaves a lasting rearrangement of the film": 18, "is of a sort that in HSE06 is almost never as stable as charge +1, except in Ga-rich films with no In": 34, "is shallow in r²SCAN, and may ionise in a larger cell": 6, "lies over another that a wider search found at its site": 5, "relaxes to another structure in HSE06": 1}, "mean": {"r²SCAN": -0.09}, "standard_deviation": {"r²SCAN": 0.11}, "least": {"r²SCAN": -0.37}, "most": {"r²SCAN": 0.29}}, "the change from the perfect film in the mean initial-state shift of the O within 4 Å of the defect at charge −1, in eV": {"values": 32, "how_many_of_those_are_of_a_form_that": {"is of a sort that usually isn't the lowest at this charge": 32, "leaves a lasting rearrangement of the film": 11, "lies over another that a wider search found at its site": 1}, "mean": {"r²SCAN": -0.14}, "standard_deviation": {"r²SCAN": 0.08}, "least": {"r²SCAN": -0.26}, "most": {"r²SCAN": 0.03}}, "the change from the perfect film in the number of the cell's O other than a hydroxyl's with an initial-state shift of over +0.8 eV at charge +1": {"values": 32, "how_many_of_those_are_of_a_form_that": {"leaves a lasting rearrangement of the film": 5, "lies over another that a wider search found at its site": 2}, "mean": {"r²SCAN": 0.53}, "standard_deviation": {"r²SCAN": 0.67}, "least": {"r²SCAN": -1.0}, "most": {"r²SCAN": 2.0}}, "the change from the perfect film in the number of the cell's O other than a hydroxyl's with an initial-state shift of over +0.8 eV at charge −1 (with two electrons trapped on metals)": {"values": 34, "how_many_of_those_are_of_a_form_that": {"leaves a lasting rearrangement of the film": 18, "is of a sort that in HSE06 is almost never as stable as charge +1, except in Ga-rich films with no In": 34, "is shallow in r²SCAN, and may ionise in a larger cell": 6, "lies over another that a wider search found at its site": 5, "relaxes to another structure in HSE06": 1}, "mean": {"r²SCAN": -0.26}, "standard_deviation": {"r²SCAN": 1.19}, "least": {"r²SCAN": -2.0}, "most": {"r²SCAN": 3.0}}, "the change from the perfect film in the number of the cell's O with an initial-state shift of over +0.8 eV at charge −1": {"values": 32, "how_many_of_those_are_of_a_form_that": {"is of a sort that usually isn't the lowest at this charge": 32, "leaves a lasting rearrangement of the film": 11, "lies over another that a wider search found at its site": 1}, "mean": {"r²SCAN": -0.22}, "standard_deviation": {"r²SCAN": 1.07}, "least": {"r²SCAN": -3.0}, "most": {"r²SCAN": 1.0}}}